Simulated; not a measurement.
{"formula": "Ba8Al10O5(BO3)12", "space_group": "P-1", "property": "band gap under pressure", "method": {"name": "r²SCAN, from cells of slightly less and more volume with the shape and atoms relaxed, at 0 K", "program": "dft", "known_error": "In our tests of r²SCAN on nine mostly stiff crystals without moments, the gap's dE/d ln V was on average 1.0 eV from the measured one and its dE/dP 7 meV per GPa, though a soft crystal's error per GPa can be many times that."}, "notes": ["The remaining notes are on the crystal's structure and ground state.", "The gap in r²SCAN is typically 20 to 30% too narrow, by our tests."], "structure": {"cell": {"a": 9.255, "b": 9.823, "c": 11.109, "alpha": 76.17, "beta": 73.37, "gamma": 78.04}, "sites": [["Ba", "2i", 0.2764, 0.448, 0.8558], ["Ba", "2i", 0.2891, 0.5565, 0.443], ["Ba", "2i", 0.2897, 0.072, 0.4465], ["Ba", "2i", 0.3041, 0.9251, 0.8476], ["Al", "2i", 0.0481, 0.1605, 0.0073], ["Al", "2i", 0.0797, 0.292, 0.7068], ["Al", "2i", 0.0839, 0.7888, 0.7035], ["Al", "2i", 0.3696, 0.863, 0.2045], ["Al", "2i", 0.3973, 0.3659, 0.1866], ["B", "2i", 0.0605, 0.9243, 0.3369], ["B", "2i", 0.0685, 0.426, 0.3344], ["B", "2i", 0.3195, 0.151, 0.0915], ["B", "2i", 0.3823, 0.6585, 0.0601], ["B", "2i", 0.401, 0.2154, 0.6562], ["B", "2i", 0.4035, 0.7153, 0.645], ["O", "1a", 0, 0, 0], ["O", "2i", 0.0344, 0.562, 0.3595], ["O", "2i", 0.0372, 0.0622, 0.3529], ["O", "2i", 0.053, 0.6355, 0.6663], ["O", "2i", 0.0594, 0.1353, 0.6659], ["O", "2i", 0.0593, 0.2857, 0.8665], ["O", "2i", 0.0746, 0.7686, 0.8643], ["O", "2i", 0.2041, 0.8472, 0.3304], ["O", "2i", 0.214, 0.3568, 0.3209], ["O", "2i", 0.2408, 0.1173, 0.0185], ["O", "2i", 0.2741, 0.3138, 0.6346], ["O", "2i", 0.2756, 0.8153, 0.6274], ["O", "2i", 0.3243, 0.2898, 0.0887], ["O", "2i", 0.3624, 0.7981, 0.0747], ["O", "2i", 0.3814, 0.554, 0.1672], ["O", "2i", 0.3953, 0.0429, 0.1674], ["O", "2i", 0.4039, 0.6351, 0.939], ["O", "2i", 0.4217, 0.5838, 0.6215], ["O", "2i", 0.4371, 0.0916, 0.6162], ["O", "2i", 0.4831, 0.2482, 0.7308], ["O", "2i", 0.4957, 0.2475, 0.3013]], "relaxed_in": "r²SCAN", "starting_structure": "a calculated one from the Materials Project"}, "values": {"gap_slope_with_pressure_meV_per_GPa": 47.9, "gap_slope_with_log_volume_eV": -3.46, "least_direct_gap_slope_with_log_volume_eV": -3.44, "hydrostatic_bulk_modulus_GPa": 72.4}, "ground_state": {"method": "r²SCAN", "program": "dft", "energy_above_hull_meV_per_atom": 0, "band_gap_eV": 5.13, "magnetic_order": "none"}, "notes_on_the_results": {"notes": ["With 2% less and more volume (steps of 0.02 in ln V), and the shape and atoms relaxed, the pressure changes by +1.52 and −1.38 GPa, which is a bulk modulus of 72.4 GPa. Each 1% of volume changes a by 0.27%, b by 0.30% and c by 0.35%, and the angles too.", "The r²SCAN gap changes by +70 meV when squeezed and by −69 meV when stretched, so dE/d ln V is −3.46 eV and dE/dP is 47.9 meV per GPa.", "The least direct gap changes by +70 meV when squeezed and by −68 meV when stretched, so its dE/d ln V is −3.44 eV and its dE/dP is 47.6 meV per GPa."]}, "run_times": {"this_property": ["r²SCAN relaxation in a fixed cell, 9 runs (71 atoms, 45 k-points): from 66 s (3 steps) to 2.3 min (6 steps) on 16 vCPUs (AMD EPYC), summing to 15 min.", "r²SCAN single point with band energies, 3 runs (71 atoms, 12 k-points, bands at 65 k-points): 49 to 69 s each on 16 vCPUs (AMD EPYC), summing to 3.1 min.", "Together these used 5.0 vCPU-hours."]}}